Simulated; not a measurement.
{"formula": "Y4Ir3", "space_group": "R-3m", "property": "electric field gradients and quadrupole couplings", "method": {"name": "r²SCAN", "program": "dft", "known_error": "These runs use's own PAW data, which differ from the ground state's."}, "notes": ["The gradients are for atoms at rest. Vzz is the tensor's principal value of largest size. A coupling is the size of eQVzz/h, for the isotope's tabulated quadrupole moment Q (Stone, IAEA, INDC(NDS)-0833, 2021). A site's number counts its element's sites in the structure's order.", "Spin–orbit coupling is left out, which can move the gradients at and beside Ir. In our tests it moved some heavy elements' by next to nothing, and Bi's in Bi₂Se₃ by over half."], "caution": "Some of these results are doubtful; see the notes after them.", "values": {"sites": {"Y1": {"Vzz_1e21_V_per_m2": -5.28, "asymmetry": 0.0}, "Y2": {"Vzz_1e21_V_per_m2": 4.63, "asymmetry": 0.0}, "Ir1": {"Vzz_1e21_V_per_m2": -1.63, "asymmetry": 0.0, "Vzz_axis": "along c (towards a neighbouring Y)", "isotope": "191Ir", "quadrupole_coupling_size_MHz": 32.2, "highest_NQR_line_MHz": 16.1}, "Ir2": {"Vzz_1e21_V_per_m2": -1.66, "asymmetry": 0.0, "Vzz_axis": "along c (towards a neighbouring Y)", "isotope": "191Ir", "quadrupole_coupling_size_MHz": 32.8, "highest_NQR_line_MHz": 16.4}}}, "structure": {"cell": {"a": 4.8, "c": 23.613}, "sites": [["Y", "6c", 0, 0, 0.1255], ["Y", "6c", 0, 0, 0.376], ["Ir", "3a", 0, 0, 0], ["Ir", "6c", 0, 0, 0.25]], "relaxed_in": "r²SCAN", "starting_structure": "a calculated one from the Alexandria database"}, "ground_state": {"method": "r²SCAN", "program": "dft", "energy_above_hull_meV_per_atom": 0, "magnetic_order": "none"}, "notes_on_the_results": {"notes": ["At Ir1, a coarser mesh of k-points changes the gradient by 24%.", "At Ir2, a coarser mesh of k-points changes the gradient by 9%.", "By Löwdin's projections in the DFT code, Ir1's d orbitals hold 8.18 electrons, and dxy + dx²−y² − (dxz + dyz)/2 − dz² is +0.01, with z along the axis of Vzz; Ir2's d orbitals hold 8.18 electrons, and dxy + dx²−y² − (dxz + dyz)/2 − dz² is 0.00, with z along the axis of Vzz. These counts move charge from anions to cations, so they compare only between sites with like neighbours, and to about 0.03 electron. A positive imbalance makes Vzz more positive, but uneven p orbitals, which aren't counted, often outweigh it.", "The gradient at Ir1 and Ir2 is less sure than the known error says.", "At Y1 and Y2, a coarser mesh of k-points may change the gradient by up to a quarter, or by 0.04 × 10²¹ V/m² where it is small."]}, "run_times": {"this_property": ["r²SCAN single point with electric field gradients (7 atoms, 2,916 k-points): 62 s on 4 vCPUs (Intel Xeon).", "r²SCAN single point with electric field gradients on a coarser k-mesh as a check (7 atoms, 1,323 k-points): 72 s on 4 vCPUs (Intel Xeon).", "r²SCAN single point (7 atoms, 500 k-points): 13 s on 4 vCPUs (AMD EPYC).", "Together these used 9.8 vCPU-minutes."]}}